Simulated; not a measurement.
{"defect": "a vacancy of O", "place": "4.3 Å into the amorphous Y₂O₃ from interface 1, amorphous Y₂O₃ under amorphous SiO₂", "stack": "amorphous Y₂O₃ on amorphous SiO₂", "series": ["the O vacancy in a stack of amorphous Y₂O₃ on amorphous SiO₂, by its depth at interface 1, amorphous Y₂O₃ under amorphous SiO₂"], "model": "The clean cell has 205 atoms and is 11.0 × 11.0 Å in the plane. It repeats 12 Å of amorphous Y₂O₃ and 13 Å of amorphous SiO₂, with no vacuum. The periodic stack has 12 Å of amorphous Y₂O₃ and 13 Å of amorphous SiO₂, with two abrupt interfaces and no hydrogen. Both glasses were melted and quenched together, with walls to keep their cations from mixing, on the learned potential NEP89, and then annealed on the learned potential PET-MAD, while a restraint kept the layers from polarising along the normal. This one was chosen from 8 that r²SCAN relaxed, by their energies, gaps, built-in fields and odd coordinations. r²SCAN aged it by keeping whichever of 770 local disturbances lowered it, and relaxed its atoms and its period at a fixed area. The disorder of so small a cell leaves a built-in field of about 0.5 V/nm in the amorphous Y₂O₃, in r²SCAN. It is one model of many possible local structures.", "method": "Plane-wave PAW DFT in our DFT code, with waves that fade out about a cutoff of 510 eV and end at 561, the one k-point (¼, ¼, ¼) and 0.01 eV of Gaussian smearing. The meta-GGA r²SCAN and the screened hybrid HSE06 each relaxed all the atoms, at a fixed lattice. The learned potential PET-MAD, which knows no charge, relaxed 40 starts near this site and proposed 10 forms. Rough neutral single points, and then the relaxed states' orbitals, suggested which charges could be stable with the Fermi level between about -0.3 and 5.4 eV on HSE06's scale below. No charge past ±4 was tried, nor past ±2 in a cell that differs from the clean one only by an O atom or an added H. r²SCAN relaxed the likeliest forms, and some that were built by rule, with the charge +2, +1, 0 or −1. In each charge that it held, it also relaxed any new form among the lowest two that another learned potential found from those forms and 32 or more distortions. That search had two rounds, whose starts and forms are counted together, repeats included. The second had more and other distortions, and handed up to twice as many forms to r²SCAN. HSE06 relaxed the lowest of them and further starts, with the charge +2, +1, 0 or −1. Each charge's lowest state was then solved again, in every functional, with a free spin and a search for lower electronic states. A charge counts only if it stays at the defect. Its periodic images are removed by this study's own solution of Komsa and Pasquarello's model, with a Gaussian charge and a fitted dipole between layers of calculated permittivity, lined up at the far atoms. As a check, HSE06 relaxed each state again in a cell of twice the area, without that search. A layer's band edges are calculated apart, in the same functional on a k-mesh, and lined up by the potential at its inner atoms. They are the bulk material's, and lack a thin layer's confinement, though a monolayer's are those of the lone sheet. A crystal's have r²SCAN's shift from spin–orbit coupling, which nothing else has, and a glass's lie in the tails of its bands. No energy has vibrations or temperature.", "known_errors": "Against 10 measured levels of dangling bonds at Si and SiC under SiO₂, HSE06 was 0.58 eV off on average (28% of the gap). That failed our check, as it did no better between like cases than predicting no change. On Si its +1/0 levels were on average 0.31 eV too low (28%), and its 0/−1 levels 0.13 eV too high (12%). On SiC those of a C adatom over a second-layer C, which may not be the measured centre, were 2.01 eV too high (62%). Against 46 measured levels of main-group defects in bulk crystals, placed in the middle of such stacks' channels, HSE06 gave a value for 43, and was 0.13 eV off on average (7% of the gap). That missed our marks, but beat predicting no change between like cases. Against 24 measured levels of transition metals placed likewise, HSE06 was 0.18 eV off on average (13% of the gap). That passed our check. Against 9 measured levels in insulators, which are less surely assigned, HSE06 gave a value for 7, and was 0.54 eV off on average (8% of the insulator's calculated gap), mostly too low. That missed our marks, but beat predicting no change between like cases. Against 36 measured valence offsets at insulators, HSE06 was 0.73 eV off on average (36% of their size), mostly too low. That missed our marks, but beat predicting no change between like cases. HSE06's isotropic hyperfine couplings were a median of 22% from 9 measured ones. That missed our marks, but beat predicting no change between like cases. A 4×4 k-mesh moved r²SCAN's formation energies of seven defects by up to 0.03 eV (about 1%) in a stack on Si that is 12 Å wide, and a Si vacancy's by 0.18 eV (about 5%) in one of 11 Å. The search for forms had one round unless the method says two, and it can miss a lower one, above all in a glass. After one round, a harder search put some charge over 0.1 eV lower in r²SCAN in 18 of 70 random defects, by 0.55 eV on average (19% of those formation energies) and up to 1.3. After two, a third round did so in 8 of 50 others, by 0.47 eV on average (23% of those formation energies) and up to 1.0. A state with fewer than two unpaired electrons had our DFT code's light search for lower electronic states, and its standard one lowered none of 180 such states. In 139 defects, VASP's r²SCAN levels on the same structures differed by 0.02 eV on average (0.8% of the first layer's HSE06 gap).", "notes": ["No vacancy was annealed. An ionic glass can close up around an ionised one, so charge +2 may reach lower forms, which would raise its levels. In two bulk cells of amorphous IGZO, anneals gained 0.5 to 0.9 eV, though much of that may have been the glass's own ageing.", "A level within about 1 eV of an edge of amorphous Y₂O₃ may be that of a carrier which the glass traps by itself, beside the defect."], "conventions": "Edges, levels and orbitals count from each functional's own valence edge of amorphous Y₂O₃, where that layer comes nearest to the defect. A formation energy has the Fermi level there, and exchanges atoms with O₂ molecules. Atoms keep their numbers in the clean stack. The near atoms' places count from the defect's centre, with z across the layers. Each is at its periodic image nearest that, so a bond may cross the cell's edge. An IAO charge is an atom's charge in our DFT code's intrinsic atomic orbitals. A distortion includes any shift of whole layers against each other, which so small a cell can exaggerate.", "the_site_in_the_clean_stack_in_HSE06": {"atoms": [{"atom": "O201", "bonds_angstrom": ["Y 2.197", "Y 2.255", "Y 2.330"], "bond_angles_degrees": [89.9, 114.3, 139.0], "iao_charge": -0.82}], "distances_between_its_neighbours_angstrom": [3.2, 3.42, 3.68, 3.85, 4.17, 5.21]}, "band_edges_eV": {"HSE06": {"amorphous Y₂O₃": {"valence": 0.0, "conduction": 5.15}, "amorphous SiO₂": {"valence": -1.58, "conduction": 5.89}}, "HISS": {"amorphous Y₂O₃": {"valence": 0.0, "conduction": 5.89}, "amorphous SiO₂": {"valence": -1.82, "conduction": 6.72}}, "TASK": {"amorphous Y₂O₃": {"valence": 0.0, "conduction": 5.53}, "amorphous SiO₂": {"valence": -1.65, "conduction": 6.85}}, "r²SCAN": {"amorphous Y₂O₃": {"valence": 0.0, "conduction": 4.19}, "amorphous SiO₂": {"valence": -1.44, "conduction": 4.92}}}, "lowest held charges as the Fermi level rises through the gap of amorphous Y₂O₃": {"HSE06": ["+2", "+1", "0"], "HISS": ["+2", "+1", "0"], "TASK": ["+2", "+1", "0"], "r²SCAN": ["+2", "+1", "0"]}, "charge_transition_levels": [{"charges": "+2/+1", "eV": {"HSE06": 3.73, "HISS": 4.26, "TASK": 3.28, "r²SCAN": 2.98}, "against amorphous Y₂O₃": {"in the gap": ["HSE06", "HISS", "TASK", "r²SCAN"]}, "in_HSE06": {"both_charges_can_be_the_lowest": true, "mass_weighted_distortion_angstrom_root_u": 4.0, "from the edges of amorphous Y₂O₃, eV": {"over_valence": 3.73, "under_conduction": 1.42}, "from the edges of amorphous SiO₂, eV": {"over_valence": 5.31, "under_conduction": 2.16}, "at the fixed atoms of charge +2": {"vertical_level_eV": 4.83, "relaxation_energy_eV": 1.1}, "at the fixed atoms of charge +1": {"vertical_level_eV": 2.52}, "eV in a cell of twice the area": 3.74}}, {"charges": "+1/0", "eV": {"HSE06": 4.27, "HISS": 4.9, "TASK": 4.08, "r²SCAN": 3.64}, "against amorphous Y₂O₃": {"in the gap": ["HSE06", "HISS", "TASK", "r²SCAN"]}, "in_HSE06": {"both_charges_can_be_the_lowest": true, "mass_weighted_distortion_angstrom_root_u": 5.9, "note": "The two charges differ in their bonds, so the distortion and any relaxation energy include that rebonding, which may have a barrier.", "from the edges of amorphous Y₂O₃, eV": {"over_valence": 4.27, "under_conduction": 0.88}, "from the edges of amorphous SiO₂, eV": {"over_valence": 5.85, "under_conduction": 1.62}, "at the fixed atoms of charge +1": {"vertical_level_eV": 5.17, "relaxation_energy_eV": 0.9}, "at the fixed atoms of charge 0": {"vertical_level_eV": 3.22, "relaxation_energy_eV": 1.05}, "eV in a cell of twice the area": 4.31}}], "U = E(q+1) + E(q−1) − 2E(q), in eV, by q": {"+1": {"HSE06": 0.54, "HISS": 0.64, "TASK": 0.79, "r²SCAN": 0.67}}, "charge_states": [{"charge": "+2", "formation_energy_eV": {"HSE06": -1.67, "HISS": -2.49, "r²SCAN": 0.03}, "in_HSE06": {"net_spin_moment_mu_B": 0, "atoms": [{"atom": "Y2", "bonds_angstrom": {"O145": 2.16, "O204": 2.189, "O88": 2.344, "O146": 2.365, "O176": 2.392, "O60": 2.739}, "iao_charge": 1.19, "iao_charge_in_the_clean_stack": 1.21}, {"atom": "Y7", "bonds_angstrom": {"O186": 2.168, "O81": 2.17, "O168": 2.255, "O68": 2.275, "O87": 2.329}, "iao_charge": 1.26, "iao_charge_in_the_clean_stack": 1.26}, {"atom": "Y14", "bonds_angstrom": {"O144": 2.198, "O69": 2.351, "O146": 2.364, "O84": 2.396, "O60": 2.404, "O198": 2.431}, "iao_charge": 1.32, "iao_charge_in_the_clean_stack": 1.31}, {"atom": "Y21", "bonds_angstrom": {"O150": 2.219, "O50": 2.243, "O186": 2.244, "O85": 2.261, "O175": 2.334, "O204": 2.64}, "iao_charge": 1.24, "iao_charge_in_the_clean_stack": 1.24}], "distances_across_the_defect_angstrom": {"Y2–Y21": 3.7, "Y2–Y14": 3.76, "Y7–Y21": 3.87, "Y7–Y14": 4.3, "Y2–Y7": 5.04, "Y14–Y21": 5.39}, "new_bonds_angstrom": {"Y2–O176": 2.39}, "largest_move_of_a_host_atom_angstrom": {"within 5 Å": 0.73, "beyond": 0.41}, "localised_orbitals": [{"eV": 4.57, "spin": "both", "filling": 0.0, "share_on_the_near_atoms": 0.8, "largest_shares": {"Y7": 0.2, "Y14": 0.1, "O146": 0.08, "O198": 0.07}}], "included_correction_for_periodic_images_eV": 0.05, "near_atoms_angstrom": {"Y7": [-2.03, -1.24, 0.64], "Y14": [0.39, 2.3, 1.06], "O146": [1.67, 0.49, 1.89], "O204": [1.95, 0.19, -1.88], "O198": [-1.84, 2.04, 0.11], "Y2": [2.89, -0.31, 0.03], "O50": [-0.85, -0.25, -2.77], "O186": [-1.15, -2.61, -0.79], "Y21": [0.47, -1.98, -2.22], "Y27": [-2.35, 1.2, -1.99], "O68": [-1.41, -1.17, 2.83], "O145": [2.43, -2.33, 0.63], "O69": [-0.85, 1.58, 2.92], "O60": [2.57, 2.41, 0.06], "O168": [-3.57, -0.32, -0.71], "Y17": [0.4, -0.11, 3.69], "Y39": [0.54, 1.24, -3.72], "O87": [-3.62, -0.05, 1.85], "O84": [0.17, 4.34, -0.17], "O81": [-3.31, -2.83, 1.37], "O144": [0.49, 3.92, 2.54], "O175": [1.84, -3.85, -1.97], "O85": [1.73, -1.69, -4.07], "O150": [-0.85, -2.99, -3.69], "O88": [4.76, 0.66, 1.05], "O176": [4.7, -1.64, -0.8]}}, "change of HSE06's formation energy in a cell of twice the area, eV": -0.04}, {"charge": "+1", "formation_energy_eV": {"HSE06": 2.06, "HISS": 1.78, "r²SCAN": 3.01}, "in_HSE06": {"net_spin_moment_mu_B": 1, "atoms": [{"atom": "Y2", "bonds_angstrom": {"O145": 2.175, "O204": 2.248, "O146": 2.357, "O88": 2.365, "O176": 2.538, "O60": 2.634}, "iao_charge": 1.15, "iao_charge_in_the_clean_stack": 1.21}, {"atom": "Y7", "bonds_angstrom": {"O186": 2.179, "O81": 2.238, "O168": 2.262, "O68": 2.311, "O87": 2.378}, "iao_charge": 1.14, "iao_charge_in_the_clean_stack": 1.26}, {"atom": "Y14", "bonds_angstrom": {"O144": 2.26, "O69": 2.328, "O146": 2.377, "O60": 2.399, "O84": 2.463, "O198": 2.513}, "iao_charge": 1.23, "iao_charge_in_the_clean_stack": 1.31}, {"atom": "Y21", "bonds_angstrom": {"O50": 2.226, "O150": 2.228, "O186": 2.242, "O85": 2.292, "O175": 2.357, "O204": 2.784}, "iao_charge": 1.18, "iao_charge_in_the_clean_stack": 1.24}], "distances_across_the_defect_angstrom": {"Y2–Y14": 3.6, "Y2–Y21": 3.64, "Y7–Y21": 3.75, "Y7–Y14": 4.16, "Y2–Y7": 4.87, "Y14–Y21": 5.26}, "new_bonds_angstrom": {"Y2–O176": 2.54}, "largest_move_of_a_host_atom_angstrom": {"within 5 Å": 0.6, "beyond": 0.39}, "hirshfeld_spins": {"Y7": 0.23, "Y14": 0.19, "Y2": 0.13, "Y21": 0.11}, "hyperfine_couplings_MHz": [{"atom": "Y7", "isotope": "Y-89", "isotropic": -78.6, "principal_values": [-91.6, -72.4, -71.8]}, {"atom": "Y14", "isotope": "Y-89", "isotropic": -45.5, "principal_values": [-53.8, -41.8, -41.1]}, {"atom": "Y2", "isotope": "Y-89", "isotropic": -24.2, "principal_values": [-27.6, -22.8, -22.4]}, {"atom": "O146", "isotope": "O-17", "isotropic": -17.6, "principal_values": [-25.1, -14.0, -13.8]}], "localised_orbitals": [{"eV": 3.06, "spin": "up", "filling": 1.0, "share_on_the_near_atoms": 0.92, "largest_shares": {"Y7": 0.22, "Y14": 0.16, "Y2": 0.09, "Y21": 0.07}}, {"eV": 4.8, "spin": "down", "filling": 0.0, "share_on_the_near_atoms": 0.75, "largest_shares": {"Y7": 0.15, "Y14": 0.12, "Y2": 0.08, "Y21": 0.07}}, {"eV": 5.43, "spin": "up", "filling": 0.0, "share_on_the_near_atoms": 0.4, "largest_shares": {"Y14": 0.1, "Y2": 0.05, "Y7": 0.05, "Y34": 0.04}}], "included_correction_for_periodic_images_eV": 0.02, "near_atoms_angstrom": {"Y7": [-1.97, -1.25, 0.62], "Y14": [0.33, 2.19, 1.03], "O146": [1.71, 0.51, 1.99], "Y2": [2.76, -0.27, 0.03], "O198": [-2.02, 2.14, 0.14], "O204": [2.11, 0.24, -2.07], "O50": [-0.85, -0.25, -2.83], "Y21": [0.41, -1.97, -2.18], "O186": [-1.22, -2.7, -0.83], "Y27": [-2.32, 1.18, -1.95], "O68": [-1.42, -1.19, 2.86], "O69": [-0.88, 1.55, 2.91], "O60": [2.52, 2.35, 0.06], "O145": [2.46, -2.34, 0.64], "O168": [-3.57, -0.4, -0.74], "Y17": [0.4, -0.14, 3.68], "Y39": [0.56, 1.26, -3.7], "O87": [-3.64, -0.05, 1.82], "O84": [0.14, 4.32, -0.19], "O81": [-3.33, -2.85, 1.38], "O144": [0.47, 3.88, 2.52], "O175": [1.82, -3.84, -1.97], "O85": [1.69, -1.69, -4.06], "O150": [-0.87, -2.98, -3.7], "O88": [4.71, 0.63, 1.02], "O176": [4.68, -1.66, -0.88]}}, "change of HSE06's formation energy in a cell of twice the area, eV": -0.03}, {"charge": "0", "formation_energy_eV": {"HSE06": 6.33, "HISS": 6.68, "r²SCAN": 6.65}, "in_HSE06": {"net_spin_moment_mu_B": 0, "atoms": [{"atom": "Y2", "bonds_angstrom": {"O145": 2.165, "O146": 2.246, "O204": 2.257, "O60": 2.502, "O88": 2.627}, "iao_charge": 0.97, "iao_charge_in_the_clean_stack": 1.21}, {"atom": "Y7", "bonds_angstrom": {"O186": 2.185, "O168": 2.277, "O81": 2.292, "O68": 2.34, "O87": 2.398}, "iao_charge": 1.08, "iao_charge_in_the_clean_stack": 1.26}, {"atom": "Y14", "bonds_angstrom": {"O144": 2.303, "O69": 2.321, "O198": 2.383, "O146": 2.418, "O60": 2.463, "O84": 2.479}, "iao_charge": 1.15, "iao_charge_in_the_clean_stack": 1.31}, {"atom": "Y21", "bonds_angstrom": {"O50": 2.21, "O150": 2.233, "O186": 2.251, "O85": 2.332, "O175": 2.393, "O204": 2.867}, "iao_charge": 1.12, "iao_charge_in_the_clean_stack": 1.24}], "distances_across_the_defect_angstrom": {"Y2–Y14": 3.34, "Y2–Y21": 3.52, "Y7–Y21": 3.72, "Y7–Y14": 4.07, "Y2–Y7": 4.49, "Y14–Y21": 5.26}, "largest_move_of_a_host_atom_angstrom": {"within 5 Å": 0.19, "beyond": 0.1}, "localised_orbitals": [{"eV": 3.65, "spin": "both", "filling": 1.0, "share_on_the_near_atoms": 0.91, "largest_shares": {"Y2": 0.19, "Y7": 0.19, "Y14": 0.14, "Y21": 0.08}}], "included_correction_for_periodic_images_eV": 0.0, "near_atoms_angstrom": {"Y2": [2.37, -0.16, 0.09], "Y7": [-1.97, -1.21, 0.62], "Y14": [0.2, 2.2, 1.04], "O146": [1.68, 0.6, 2.09], "Y21": [0.37, -1.96, -2.17], "O198": [-2.02, 2.24, 0.17], "O50": [-0.8, -0.24, -2.92], "O204": [2.18, 0.26, -2.12], "O186": [-1.33, -2.67, -0.87], "Y27": [-2.18, 1.2, -1.92], "O60": [2.46, 2.34, 0.07], "O68": [-1.47, -1.18, 2.91], "O69": [-0.94, 1.57, 2.95], "O145": [2.63, -2.24, 0.63], "O168": [-3.52, -0.2, -0.71], "Y17": [0.36, -0.12, 3.7], "Y39": [0.63, 1.27, -3.71], "O87": [-3.68, -0.07, 1.85], "O84": [0.12, 4.36, -0.18], "O81": [-3.38, -2.85, 1.39], "O175": [1.82, -3.85, -1.95], "O144": [0.42, 3.92, 2.56], "O85": [1.71, -1.7, -4.06], "O150": [-0.89, -2.97, -3.72], "O88": [4.69, 0.65, 1.0]}}, "change of HSE06's formation energy in a cell of twice the area, eV": 0.0}], "to_add_to_HSE06's_formation_energies_eV": {"with O from amorphous Y₂O₃ that is in equilibrium with the element Y": -5.96}, "charges_tried_and_not_held": {"HSE06": {"−1": "an electron lay in the stack's own empty states, wholly or in part"}, "r²SCAN": {"−1": "an electron lay in the stack's own empty states, wholly or in part"}}, "agreement_of_the_functionals": {"formation_energies_of_one_sign": "2 of 3"}, "run_times": ["r²SCAN relaxation in our DFT code (205 atoms): 38 s on 16 vCPUs (AMD EPYC).", "search of the defect's forms with the learned potential PET-MAD, 2 runs (204 atoms): 170 to 219 s each on 16 vCPUs (Intel Xeon).", "r²SCAN single point with a search for lower states in our DFT code (205 atoms): 169 s on 16 vCPUs (AMD EPYC).", "r²SCAN rough single points on the proposed forms in our DFT code, 2 runs (204 atoms): 27 to 134 s each on 16 vCPUs (AMD EPYC 9755).", "r²SCAN relaxation in our DFT code, 18 runs (204 to 205 atoms): 11 to 15 s each on one H100.", "relaxations with a learned potential, and not DFT, 6 runs (204 atoms): 7 to 26 s each on one shared H100.", "r²SCAN single point with a search for lower states in our DFT code, 3 runs (204 atoms): 12 to 19 s each on one H100.", "HSE06 relaxation in our DFT code (205 atoms): 310 s on 16 vCPUs (AMD EPYC).", "HSE06 single point with a search for lower states in our DFT code (205 atoms): 32 s on one H200.", "HSE06 relaxation in our DFT code, 8 runs (204 to 410 atoms): 15 to 57 s each on one H100.", "HSE06 single point with a search for lower states in our DFT code, 7 runs (204 atoms): 29 to 39 s each on one H100.", "HISS single point with a search for lower states in our DFT code, 3 runs (204 atoms): 46 to 54 s each on one H100.", "HISS single point with a search for lower states in our DFT code (205 atoms): 56 s on one H200.", "TASK single point with a search for lower states in our DFT code, 3 runs (204 atoms): 13 to 20 s each on one H100.", "TASK single point with a search for lower states in our DFT code (205 atoms): 130 s on 16 vCPUs (AMD EPYC)."]}